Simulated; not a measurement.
{"formula": "Ni5Ge3", "space_group": "C2/c", "property": "surface energy and work function", "of": {"face": "(0 0 1)", "termination": "half a plane of Ge, with Ni at 0.57 Å beneath it as cut"}, "method": {"name": "r²SCAN on a slab", "program": "dft", "known_error": "In our r²SCAN tests, work functions were 0.2 eV too low on average and up to 0.7 (37 faces of 16 crystals), and five elements' mean surface energies within 21% of measurement; compounds' are untested."}, "notes": ["The slab has no spin, so any moment that Ni would take up at the face is left out.", "The surface stress is rough: in our test on one face of a metal, it went from 0.8 to 1.9 N/m with the mesh and the thickness.", "The cut leaves half of one plane on each side, and a face that ends in a whole plane can have very different values.", "The cut breaks 36.3 Ni–Ge (2.33 to 2.87 Å) and 19.6 Ni–Ni (2.51 to 2.66 Å) bonds per nm², for the two new faces together.", "The slab is bare and stoichiometric. A learned potential (PET-OMat) chose its cut and starting positions, from which r²SCAN relaxed it. A reconstruction may have been missed, and no other thickness was tried."], "structure": {"cell": {"a": 10.726, "b": 6.675, "c": 6.307, "beta": 120.93}, "sites": [["Ni", "4c", 0.25, 0.25, 0], ["Ni", "8f", 0.0729, 0.2437, 0.1455], ["Ni", "8f", 0.174, 0.4136, 0.5859], ["Ge", "4e", 0, 0.6033, 0.25], ["Ge", "8f", 0.1509, 0.0663, 0.5488]], "relaxed_in": "r²SCAN", "starting_structure": "a calculated one from the Materials Project", "slab": {"atoms": 64, "thickness_A": 10.8, "surface_cell": {"a": 6.68, "b": 10.73, "gamma": 90.0}}}, "values": {"surface_energy_J_per_m2": 1.53, "work_function_eV": 4.79, "tensile_surface_stress_averaged_over_directions_N_per_m": 2.0, "outer_atoms_move_out_from_slab_middle_A": {"Ge": -0.13}}, "ground_state": {"method": "r²SCAN", "program": "dft", "energy_above_hull_meV_per_atom": 0, "magnetic_order": "none"}, "notes_on_the_results": {"notes": ["Another cut of this face gives 1.58 J/m², as the mean of its two sides.", "The remaining notes are on the crystal's structure and ground state.", "The crystal's relaxation began in space group C2 with 16 atoms in the primitive cell, and ended within 0.03 Å of the higher symmetry of space group C2/c."]}, "run_times": {"this_property": ["The learned potential PET-OMat, first guess at the structure, which DFT may not use (16 atoms): 9 s on 4 vCPUs (AMD EPYC).", "The learned potential PET-OMat, screening and relaxations of candidate slabs, 3 runs (at most 112 atoms): from 56 s (1 face) to 4.2 min (17 faces) on 16 vCPUs, summing to 6.8 min.", "r²SCAN relaxation in a fixed cell, 4 runs (cell with vacuum): from 76 s (32 atoms, 36 k-points, 5 steps) to 7.5 min (96 atoms, 18 k-points, 7 steps) on 16 vCPUs, summing to 16 min.", "r²SCAN single point, 6 runs: from 65 s (16 atoms, 972 k-points) to 7.0 min (96 atoms, 36 k-points, cell with vacuum) on 16 vCPUs, summing to 23 min.", "r²SCAN single point (16 atoms, 1,224 k-points): 5.0 min on 4 vCPUs (AMD EPYC 9R45).", "r²SCAN single point (64 atoms, 54 k-points, cell with vacuum): 9 s on one H100 GPU.", "Together these used 12 vCPU-hours and 9 s of an H100.", "These runs were for 4 cuts of its faces together."]}}